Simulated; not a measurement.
{"formula": "Sc6FeGe2", "space_group": "P-62m", "property": "magnetic ground state among collinear orders", "method": {"name": "r²SCAN", "program": "dft", "known_error": "On metals of V to Ni other than oxides and halides in our tests, it told rightly whether a magnet has a net moment or is an antiferromagnet in 82 of 96, made strong magnets' net moments 14% too large on average, and gave moments to 13 of 22 that have no magnetic order. Its competing phases and elements may have used any of our builds. Put on one zero, their energies agreed within 0.13 meV per atom in nine of ten, but about one magnetic run in fifty ended in another state."}, "notes": ["The moments are spins alone, and a site's is that within a sphere whose radius is about 0.4 of its atom's shortest bond.", "A label such as Sc1 counts that element's sites, in the structure's order.", "The polarisation is averaged over about 0.1 eV.", "Moments that are too large can reverse the polarisation's sign, as they do in iron.", "r²SCAN puts the magnetic metals Cr, Fe and Co too low in energy beside many of their compounds, so one that has been made can seem unstable, most of all where that element is among its competing phases.", "In our tests r²SCAN made most magnetic metals' net moments too large, a few by over half. A weak moment can be several times too large, and even a large one may not be real."], "caution": "Some of these results are doubtful; see the notes after them.", "values": {"magnetic_order": "ferrimagnetic", "kind_of_order_is_decided_in_this_method": true, "net_moment_μB_per_formula_unit": 0.99, "magnetisation_T": 0.063, "site_moments_μB": {"Sc1": 0.3, "Sc2": 0.31, "Fe": -2.43}, "spin_polarisation_at_fermi_level_percent": 60, "list_of_orders": [{"order": "parallel spins on Fe", "energy_meV_per_magnetic_atom": 0}, {"order": "spins opposed in none of the Fe–Fe pairs at 3.98 Å and 1/3 at 7.29 Å", "energy_meV_per_magnetic_atom": 32}, {"order": "spins opposed in none of the Fe–Fe pairs at 3.98 Å and 2/3 at 7.29 Å", "energy_meV_per_magnetic_atom": 59}, {"order": "spins opposed in all of the Fe–Fe pairs at 3.98 Å and none at 7.29 Å", "energy_meV_per_magnetic_atom": 115}]}, "structure": {"cell": {"a": 7.29, "c": 3.98}, "sites": [["Sc", "3f", 0.4121, 0, 0], ["Sc", "3g", 0.755, 0, 0.5], ["Fe", "1a", 0, 0, 0], ["Ge", "2d", "1/3", "2/3", 0.5]], "relaxed_in": "r²SCAN", "starting_structure": "a calculated one from the Alexandria database"}, "ground_state": {"method": "r²SCAN", "program": "dft", "energy_above_hull_meV_per_atom": 39}, "notes_on_the_results": {"notes": ["By their coarse meshes of k-points, the list's energies can be several meV off.", "The largest moments, on Fe, are outweighed by an opposed spin that is spread over the other atoms and between them.", "This is the lowest state found from seven collinear starts. The list's distances and energies, per Fe, are from rougher runs with fewer k-points, on the structure relaxed from parallel spins. With the two compared states relaxed and with the full k-points, the best other state of short period whose large spins aren't parallel (spins opposed in none of the pairs at 3.98 Å and 2/3 at 7.29 Å) lies 55 meV per Fe higher. An order that turns over less often, as with two layers up and two down, or unevenly, as with one spin in four, lies closer to parallel spins, at +31 meV per Fe with the full k-points, but isn't counted as the best other state. The list leaves out further states, from +140 up."]}}